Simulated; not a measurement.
{"formula": "In3AlAs4", "space_group": "P-43m", "property": "point defect", "of": {"defect": "Mg on Al's site"}, "method": {"name": "r²SCAN+rVV10 supercell at one k-point, searched from several starting structures in PBEsol, corrected for its size, and set against HSE06's band edges, with the energies of the states that are stable or nearly so from a larger supercell of 96 atoms", "program": "VASP 6.6.1, with our DFT code for the band edges and the permittivity, and pydefect 0.10.1 for the correction", "known_error": "Twenty-four acceptors' levels were 0.26 eV from measured ones on average, and mostly too deep; formation energies were 0.5 eV off for Schottky and Frenkel pairs, nearly all in halides, and a like calculation of neutral oxygen vacancies was 0.8 eV off; those tests had no larger supercell, with which 21 acceptors' error fell from 0.22 to 0.16 eV."}, "notes": ["Charges from +1 to −1 were calculated, in a supercell of 48 atoms whose images lie 10.3 Å apart. There, at one mean-value k-point, away from Γ, VASP relaxed six defect structures with PBEsol, and then, with r²SCAN+rVV10, the best at each charge that the defect held. A relaxation stops, often at its first step in the second functional, once it is predicted to gain under 4 meV more in the first or 8 meV in the second, and that gain is counted. One that runs out of steps may have up to 50 meV left. The size correction (after Kumagai and Oba) uses a static permittivity of 13.6.", "Only the nearest neighbours are listed, so longer bonds may be left out."], "caution": "The crystal's structure or ground state is in some doubt; see the notes after the results.", "values": {"host_band_gap_eV": 1.03, "stable_charges": [0, -1], "transition_levels": [{"charges": "0/-1", "above_valence_band_eV": 0.04, "below_conduction_band_eV": 0.99, "kind": "shallow acceptor"}], "formation_energy_with_fermi_level_at_valence_band_top_eV": {"0": 0.88, "-1": 0.93}, "formation_energy_with_fermi_level_in_mid_gap_eV": 0.41, "growth_for_these_energies": {"favours_the_defect": "most", "chemical_potentials_from_elements_at_0_K_eV": {"Mg": -1.26, "Al": -1.15}, "in_equilibrium_with": ["the phases into which the crystal would decompose, in its place", "solid InAs from the Materials Project", "solid Mg₃As₂ from the Materials Project", "solid MgAs₄ from the Materials Project"]}}, "structure": {"cell": {"a": 5.972}, "sites": [["In", "3c", 0, 0.5, 0.5], ["Al", "1a", 0, 0, 0], ["As", "4e", 0.2391, 0.2391, 0.2391]], "relaxed_in": "r²SCAN+rVV10", "starting_structure": "an ordered model of a disordered alloy, made by putting other elements into a structure from the Materials Project or the Crystallography Open Database and relaxing it with the learned potential PET-OMat"}, "ground_state": {"method": "r²SCAN+rVV10", "program": "our DFT code", "energy_above_hull_meV_per_atom": 8, "magnetic_order": "none"}, "notes_on_the_results": {"notes": ["Aligned by the mean electrostatic potential, HSE06's valence-band top lies 0.16 eV below r²SCAN+rVV10's, and its conduction-band bottom 0.13 eV above r²SCAN+rVV10's, whose gap is 0.74 eV with the supercell's settings. Unless it is said below, a deep level stays put while those edges move, so its depth changes by that edge's shift.", "With r²SCAN+rVV10, VASP also relaxed the states that are stable or nearly so in a larger supercell, of 96 atoms whose images lie 14.6 Å apart, and corrected them likewise. That changed their energies by +0.02 eV at −1. The results include those changes, while the structures and any other state's energy are the first cell's. Counting from the valence-band top, the first cell alone gave (0/−1) shallow, about 0.044 eV from the valence-band top by a hydrogen-like model.", "The level (0/−1) is shallow: no deeper state of its hole was found by a search that began in PBEsol, and a hydrogen-like model with a calculated band mass of 0.59 free-electron masses binds it by roughly 0.044 eV.", "At a charge of −1, it has 4 As at 2.58 Å, where Al had 4 As at 2.47 Å.", "These energies put the crystal 8 meV per atom above its competing phases of other formulas, which is within the functional's error, so it is taken as level with them, which narrows the chemical potentials' range or fixes them.", "With the Fermi level less than 0.11 eV below the conduction-band bottom its energy is below zero, so it would form until it had pushed the Fermi level back.", "The remaining notes are on the crystal's structure and ground state.", "At its size, the gap in r²SCAN+rVV10 is typically 20 to 40% too narrow, by our tests, and can be under half the real one."]}, "run_times": {"this_property": ["Our DFT code, r²SCAN single point, 2 runs (8 atoms): 5 s (54 k-points) and 7 s (256 k-points) on 4 vCPUs (AMD EPYC).", "Our DFT code, r²SCAN single point with band energies, 3 runs (8 atoms): from 3 s (5×5×5 k-mesh, bands at 4 k-points) to 12 s (108 k-points, bands at 51 k-points) on 4 vCPUs (AMD EPYC), summing to 20 s.", "Our DFT code, HSE06 single point (8 atoms, 5×5×5 k-mesh): 27 s on 16 vCPUs (AMD EPYC).", "Our DFT code, r²SCAN DFPT Γ-point phonons, permittivity and Born charges with their ground state (8 atoms, 256 k-points, 256-point k-mesh for the density and further k-points of its own for the field's response): 51 s on 16 vCPUs (AMD EPYC).", "pydefect, finite-size charge corrections, 6 runs: 1 to 3 s each on 4 vCPUs (AMD EPYC), summing to 12 s.", "Its runs, timed or not, include those on the perfect crystal, and any on an element, but not those behind its hull of competing phases."]}}